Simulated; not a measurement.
{"formula": "HfRhAs", "space_group": "F-43m", "property": "spin–orbit splittings at the band edges", "method": {"name": "r²SCAN with spin–orbit coupling", "program": "dft", "known_error": "In our tests on 11 semiconductors with no atom heavier than tellurium, r²SCAN's split-off energies were typically 5% under the measured ones (in Carrier and Wei, arXiv:cond-mat/0403409), while its gaps are usually too narrow, and its spin splittings have had only one test against measurement (Sakano et al., arXiv:1205.3005)."}, "notes": ["The bands, and so the gap, were made self-consistent with spin–orbit coupling, with no atom moved.", "Coordinates of k are in the reciprocal axes of the conventional cell."], "structure": {"cell": {"a": 6.045}, "sites": [["Hf", "4a", 0, 0, 0], ["Rh", "4c", 0.25, 0.25, 0.25], ["As", "4b", 0.5, 0.5, 0.5]], "relaxed_in": "r²SCAN", "starting_structure": "a calculated one from the Alexandria database"}, "values": {"r²SCAN_gap_without_the_coupling_eV": 0.7, "r²SCAN_gap_with_the_coupling_eV": 0.69, "valence_top_at": "near k = (0.01, 0.01, 0.01)", "conduction_bottom_at": "Γ", "valence_split_off_energy_eV": 0.048, "valence_spin_splitting_meV": 12, "conduction_spin_splitting_meV": 0, "conduction_spin_splitting_coefficient_α_eV_Å": "under 0.05"}, "ground_state": {"method": "r²SCAN", "program": "dft", "energy_above_hull_meV_per_atom": 0, "magnetic_order": "none"}, "notes_on_the_results": {"notes": ["Without the coupling, the valence edge at Γ is a threefold level. With it, the edge there is fourfold, counting spins, and a twofold level lies 48 meV lower, which is the split-off energy.", "Without the coupling, the conduction edge isn't a threefold level that lies clear of the other bands, so it gets no split-off energy.", "Spins at the valence edge: the band's two branches lie 12 meV apart. The edge lies 0.025 Å⁻¹ from Γ, where time reversal makes them meet, and 2.9 meV higher than the band there. At Γ the level is fourfold, or nearly, so no one linear coefficient describes it. In the directions that were tried, a step of 0.004 Å⁻¹ parts the two levels nearest the gap as an α of up to 0.12 eV Å would, which doesn't count.", "Spins at the conduction edge: the band's two branches lie within 1 meV of each other. Near Γ they have no splitting that is linear in k, or one with a coefficient under 0.05 eV Å.", "The remaining notes are on the crystal's structure and ground state.", "At its size, the gap in r²SCAN is typically 20 to 40% too narrow, by our tests, and can be under half the real one."]}, "run_times": {"this_property": ["r²SCAN+SOC single point with band energies (3 atoms, 7×7×7 k-mesh, with a search for the band edges over many further k-points): 18 s on 4 vCPUs (Intel Xeon)."]}}